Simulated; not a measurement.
{"formula": "Ce2Ac3UN6", "space_group": "C2/m", "property": "orbital make-up of the electronic states", "method": {"name": "r²SCAN, with Löwdin's projections of the states", "program": "our DFT code", "known_error": "In our tests on 61 crystals, our DFT code and VASP agreed within 0.05 eV on a centre and 1 point on a share nine times in ten, but another choice of orbitals often changes a share by 10 to 60% of itself, and typically moves a centre by 0.1 eV, or by 0.3 for an early metal's d and 0.7 for a metal's p."}, "notes": ["Our DFT code projects the states on free atoms' orbitals, made orthogonal by Löwdin's method, and our own script averages over energy, so counts and shares are approximate.", "A shell's centre is the mean energy of the middle 80% of its filled states, over all its element's atoms, and its marks are the means around their 10% and 90% points. Its count includes its share of the bonds, so a formally empty shell has one too.", "What a shell has below the lowest energy that is counted, as in the 2s bands of N, O and F, is left out, so its count can be short.", "Energies are from the Fermi level, and states are counted down to −12 eV. A shell may have gaps between its marks, so its centre is a mean and needn't be a level. Weight in a distant band can pull a mark far out, and the centre too.", "In reality the 5f states of U are much changed by spin–orbit coupling and by correlation, which are left out, so their figures are only a rough guide.", "Densities of states are of both spins, and are converged to about 5%, except beside narrow peaks and in dips. Those at the Fermi level are averaged over about 0.1 eV, so beside a steep edge they take in its tail.", "The rest of the states lies in shells that aren't named, such as most elements' outer s, or in no orbital, as between the atoms. Most metals' empty p shells aren't projected on, so their neighbours' counts and shares take in part of that weight.", "The d shells of Ce, Ac and U are wide enough to take in part of the neighbours' states, so their weight in the filled states and at the Fermi level can be too high.", "The f shell of Ac is empty in the free atom, so its count is mixed in from other states, and its weight in the filled states and at the Fermi level depends much on the projection.", "These states are calculated without spin–orbit coupling, which would split Ce 4f.", "The remaining notes are on the crystal's structure and ground state.", "r²SCAN leaves the 4f electron of trivalent Ce at the Fermi level, which can make an insulator a metal. A partly filled 4f shell has several states in r²SCAN, and a calculation can end in one that is up to 0.1 eV per atom above the lowest.", "A partly filled 5f shell has several states in r²SCAN, and a calculation can end in one that is up to 0.1 eV per atom above the lowest, with another gap and another ranking of the magnetic orders. In our tests, r²SCAN's volumes for metals with moments on uranium ran from 4% too small to 7% too large. In our tests against measurement, r²SCAN bound U₂N₃ too strongly, by 0.12 to 0.15 eV per atom, though it had UN's formation energy right.", "DFT can miss strong correlation in the 5f bands of uranium, so the real states at the Fermi level may be quite different.", "r²SCAN can give a metal moments that are too large, or that the real one lacks, and can choose the wrong order."], "caution": "The crystal's structure or ground state is in some doubt; see the notes after the results.", "structure": {"cell": {"a": 6.386, "b": 11.026, "c": 6.469, "beta": 109.14}, "sites": [["Ce", "4g", 0, 0.1664, 0], ["Ac", "2c", 0, 0, 0.5], ["Ac", "4h", 0, 0.3306, 0.5], ["U", "2b", 0, 0.5, 0], ["N", "4i", 0.2646, 0, 0.2137], ["N", "8j", 0.2196, 0.3477, 0.2016]], "relaxed_in": "r²SCAN", "starting_structure": "a calculated one from the Alexandria database"}, "values": {"filled_shells": {"Ce 5d": {"electrons_per_atom": 1.6, "centre_eV": -2.87, "lower_mark_eV": -4.2, "upper_mark_eV": -0.7}, "Ce 4f": {"electrons_per_atom": 1.0, "centre_eV": -0.94, "lower_mark_eV": -2.9, "upper_mark_eV": -0.2}, "Ac 6d": {"electrons_per_atom": 1.5, "centre_eV": -2.31, "lower_mark_eV": -4.1, "upper_mark_eV": -0.4}, "Ac 5f": {"electrons_per_atom": 0.3, "centre_eV": -2.66, "lower_mark_eV": -4.0, "upper_mark_eV": -0.6}, "U 6d": {"electrons_per_atom": 1.8, "centre_eV": -3.52, "lower_mark_eV": -4.4, "upper_mark_eV": -2.2}, "U 5f": {"electrons_per_atom": 2.6, "centre_eV": -1.77, "lower_mark_eV": -3.3, "upper_mark_eV": -0.4}, "N 2p": {"electrons_per_atom": 3.8, "centre_eV": -2.96, "lower_mark_eV": -4.1, "upper_mark_eV": -1.9}}, "states_at_the_fermi_level_per_eV_per_atom": 0.3, "mean_states_per_eV_per_atom_in_ranges_from_the_fermi_level": {"−1.5 to 0 eV": 0.3, "−0.3 to 0 eV": 0.42, "0 to 0.3 eV": 0.49, "0 to 1.5 eV": 1.72}, "shares_at_the_fermi_level_percent": {"Ce 4f": 42, "Ac 6d": 25, "U 5f": 13, "Ce 5d": 11, "Ac 5f": 3, "N 2p": 3, "U 6d": 1, "the rest": 2}, "states_at_the_fermi_level_per_eV_per_atom_of_its_element": {"Ce 5d": 0.19, "Ce 4f": 0.75, "Ac 6d": 0.3, "Ac 5f": 0.04, "U 6d": 0.047, "U 5f": 0.47, "N 2p": 0.019}}, "ground_state": {"method": "r²SCAN", "program": "our DFT code", "energy_above_hull_meV_per_atom": 5, "magnetic_order": "antiferromagnetic"}, "notes_on_the_results": {"notes": ["Within 1.5 eV of the Fermi level the density of states, per eV and atom and averaged over about 0.1 eV, is highest (3.93) at +1.25 eV. It stays above half of that from +1.02 to +1.43 eV. Within 1.5 eV of the Fermi level it is lowest (0.051) at −1.25 eV.", "The remaining notes are on the crystal's structure and ground state.", "The ground state's moments on uranium are the spins alone, without the orbital moments that spin–orbit coupling brings. The real moments on uranium, and their order, may be quite different, and in many such metals they vanish."]}, "run_times": {"this_property": ["Our DFT code, r²SCAN single point with density of states (24 atoms, 150 k-points, 704-point k-mesh for the density of states, spin-polarised): 12 min on 16 vCPUs (Intel Xeon)."]}}